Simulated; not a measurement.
{"formula": "BaSn2S3", "space_group": "Pm", "property": "band gap", "method": {"name": "HSE06, without phonons or spin–orbit coupling, but for the values that name the coupling", "program": "dft", "known_error": "In our tests on 150 semiconductors to which it gave 1 to 4 eV, HSE06 missed the measured gap by 0.3 eV on average, and was up to about 1 eV too narrow in ionic ones."}, "notes": ["The change that spin–orbit coupling makes to the gap is from HSE06 made self-consistent with it.", "Coordinates of k are in the reciprocal axes of the conventional cell."], "values": {"band_gap_eV": 1.22, "gap_type": "direct", "valence_top_at": "zone-boundary point k = (0, 0, 0.5)", "conduction_bottom_at": "zone-boundary point k = (0, 0, 0.5)", "least_direct_gap_eV": 1.22, "band_gap_with_spin_orbit_eV": 1.2, "least_direct_gap_with_spin_orbit_eV": 1.2}, "structure": {"cell": {"a": 11.63, "b": 4.198, "c": 13.129, "beta": 90.43}, "sites": [["Ba", "1a", 0, 0, 0], ["Ba", "1a", -0.0002, 0, 0.6709], ["Ba", "1a", 0.0075, 0, 0.3323], ["Ba", "1a", 0.5071, 0, 0.4446], ["Sn", "1a", 0.5109, 0, 0.76], ["Sn", "1a", 0.4917, 0, 0.0986], ["Sn", "1b", 0.2387, 0.5, 0.6049], ["Sn", "1b", 0.2464, 0.5, 0.9254], ["Sn", "1b", 0.2487, 0.5, 0.254], ["Sn", "1b", 0.7201, 0.5, 0.8609], ["Sn", "1b", 0.7299, 0.5, 0.1899], ["Sn", "1b", 0.7385, 0.5, 0.5129], ["S", "1a", 0.2368, 0, 0.482], ["S", "1a", 0.2475, 0, 0.1278], ["S", "1a", 0.256, 0, 0.8001], ["S", "1a", 0.7211, 0, 0.6384], ["S", "1a", 0.7266, 0, 0.9836], ["S", "1a", 0.7379, 0, 0.3176], ["S", "1b", 0.4546, 0.5, 0.6308], ["S", "1b", 0.4553, 0.5, 0.9653], ["S", "1b", 0.4564, 0.5, 0.2767], ["S", "1b", 0.9365, 0.5, 0.8333], ["S", "1b", 0.9482, 0.5, 0.1666], ["S", "1b", 0.9497, 0.5, 0.5022]], "relaxed_in": "r²SCAN+rVV10", "starting_structure": "a calculated one from the Alexandria database"}, "ground_state": {"method": "r²SCAN+rVV10", "program": "dft", "energy_above_hull_meV_per_atom": 53, "band_gap_eV": 0.97, "band_gap_with_spin_orbit_eV": 0.95, "magnetic_order": "none"}, "notes_on_the_results": {"notes": ["The remaining notes are on the crystal's structure and ground state.", "The crystal lies 53 meV per atom above another structure of this formula, a measured one (COD 2106925) in space group P2_1/m."]}, "run_times": {"this_property": ["HSE06 single point with band energies (24 atoms, 24 k-points, bands at 3 k-points): 45 s on 32 vCPUs (AMD EPYC).", "HSE06 single point with band energies (24 atoms, 6 k-points, bands at 1 k-point): 19 s on 16 vCPUs (AMD EPYC).", "HSE06+SOC single point with band energies (24 atoms, 6 k-points, bands at 1 k-point): 78 s on 32 vCPUs (Intel Xeon).", "Together these used 71 vCPU-minutes."]}}